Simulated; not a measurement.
{"formula": "CaMn3N3", "space_group": "P2_1/m", "property": "orbital make-up of the electronic states", "method": {"name": "r²SCAN, with Löwdin's projections of the states", "program": "our DFT code", "known_error": "In our tests on 61 crystals, our DFT code and VASP agreed within 0.05 eV on a centre and 1 point on a share nine times in ten, but another choice of orbitals often changes a share by 10 to 60% of itself, and typically moves a centre by 0.1 eV, or by 0.3 for an early metal's d and 0.7 for a metal's p."}, "notes": ["Our DFT code projects the states on free atoms' orbitals, made orthogonal by Löwdin's method, and our own script averages over energy, so counts and shares are approximate.", "A shell's centre is the mean energy of the middle 80% of its filled states, over all its element's atoms, and its marks are the means around their 10% and 90% points. Its count includes its share of the bonds, so a formally empty shell has one too.", "What a shell has below the lowest energy that is counted, as in the 2s bands of N, O and F, is left out, so its count can be short.", "Energies are from the Fermi level, and states are counted down to −12 eV. A shell may have gaps between its marks, so its centre is a mean and needn't be a level. Weight in a distant band can pull a mark far out, and the centre too.", "Densities of states are of both spins, and are converged to about 5%, except beside narrow peaks and in dips. Those at the Fermi level are averaged over about 0.1 eV, so beside a steep edge they take in its tail.", "The rest of the states lies in shells that aren't named, such as most elements' outer s, or in no orbital, as between the atoms. Most metals' empty p shells aren't projected on, so their neighbours' counts and shares take in part of that weight.", "The empty d shell of Ca is projected on for the shares, and not for the counts.", "The d shell of Ca is wide enough to take in part of the neighbours' states, so its weight at the Fermi level can be too high.", "The remaining notes are on the crystal's structure and ground state.", "r²SCAN can give a metal moments that are too large, or that the real one lacks, and can choose the wrong order.", "r²SCAN's large moments on Mn made several metals' volumes over 5% too large in our tests."], "caution": "The crystal's structure or ground state is in some doubt; see the notes after the results.", "values": {"filled_shells": {"Mn 3d": {"electrons_per_atom": 5.3, "centre_eV": -3.29, "lower_mark_eV": -5.7, "upper_mark_eV": -1.1}, "N 2p": {"electrons_per_atom": 4.4, "centre_eV": -4.52, "lower_mark_eV": -6.4, "upper_mark_eV": -1.6}}, "states_at_the_fermi_level_per_eV_per_atom": 0.25, "mean_states_per_eV_per_atom_in_ranges_from_the_fermi_level": {"−1.5 to 0 eV": 0.38, "−0.3 to 0 eV": 0.25, "0 to 0.3 eV": 0.28, "0 to 1.5 eV": 0.35}, "shares_at_the_fermi_level_percent": {"Mn 3d": 58, "N 2p": 28, "Ca 3d": 3, "the rest": 11}, "states_at_the_fermi_level_per_eV_per_atom_of_its_element": {"Ca 3d": 0.053, "Mn 3d": 0.34, "N 2p": 0.17}}, "structure": {"cell": {"a": 7.544, "b": 3.078, "c": 7.935, "beta": 118.48}, "sites": [["Ca", "2e", 0.1029, 0.25, 0.3735], ["Mn", "2e", 0.3195, 0.25, 0.8379], ["Mn", "2e", 0.507, 0.25, 0.3501], ["Mn", "2e", 0.8192, 0.25, 0.9341], ["N", "2e", 0.0867, 0.25, 0.8976], ["N", "2e", 0.6507, 0.25, 0.6527], ["N", "2e", 0.7608, 0.25, 0.3403]], "relaxed_in": "r²SCAN", "starting_structure": "a calculated one from the Alexandria database"}, "ground_state": {"method": "r²SCAN", "program": "our DFT code", "energy_above_hull_meV_per_atom": 0, "magnetic_order": "antiferromagnetic"}, "notes_on_the_results": {"notes": ["Within 1.5 eV of the Fermi level the density of states, per eV and atom and averaged over about 0.1 eV, is highest (0.76) at the upper end of that range. Within 1.5 eV of the Fermi level it is lowest (0.12) at +0.95 eV.", "The remaining notes are on the crystal's structure and ground state.", "The crystal's relaxation moved far from the starting structure.", "Without a U, r²SCAN may turn an insulating nitride with moments into a metal: in our tests HSE06 opened a gap of over 0.3 eV in 12 of 40 such metals."]}, "run_times": {"this_property": ["Our DFT code, r²SCAN single point with density of states, 2 runs (14 atoms, 360 k-points, 2,100-point k-mesh for the density of states, spin-polarised): 3.3 to 3.8 min each on 16 vCPUs (AMD EPYC).", "Of these, the runs added for the analysis of the shells (methods run: r²SCAN) used 53 vCPU-minutes.", "Of these, the runs added for the analysis of the Fermi level (methods run: r²SCAN) used 61 vCPU-minutes.", "A calculation may also rest on runs that weren't added for it."]}}